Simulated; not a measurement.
{"formula": "TlHg2InF8", "space_group": "P-1", "property": "effective masses", "method": {"name": "r²SCAN without spin–orbit coupling or phonons, as the bare bands' conductivity masses, averaged over each edge's carriers at 300 K", "program": "The DFT code and BoltzTraP2 26.3.1", "known_error": "In our tests against HSE06 with spin–orbit coupling, r²SCAN's mean masses were 8% off for the electrons of 12 semiconductors and 13% off for the holes of nine, which were mostly too light."}, "notes": ["A carrier's mass is the harmonic mean over directions.", "The distance to the next band is the least at one k-point, among the states within 0.1 eV of the edge.", "Values are capped at 50 mₑ. A heavier mass is only rough, and the interpolation's noise can make it far too light.", "Coordinates of k are in the reciprocal axes of the conventional cell.", "The remaining notes are on the crystal's structure and ground state.", "Without spin–orbit coupling, the gap in r²SCAN of a halide of Tl or Pb is typically about 10% too narrow."], "caution": "Some of these results are doubtful; see the notes after them.", "structure": {"cell": {"a": 4.665, "b": 5.481, "c": 7.744, "alpha": 96.78, "beta": 92.45, "gamma": 91.22}, "sites": [["Tl", "1a", 0, 0, 0], ["Hg", "2i", 0.4598, 0.4733, 0.7528], ["In", "1b", 0, 0, 0.5], ["F", "2i", 0.0947, 0.7426, 0.2885], ["F", "2i", 0.1329, 0.7803, 0.6829], ["F", "2i", 0.3791, 0.2318, 0.5144], ["F", "2i", 0.4839, 0.2673, 0.0221]], "relaxed_in": "r²SCAN", "starting_structure": "a calculated one from the Alexandria database"}, "values": {"electron_mass_mₑ": 2.1, "electron_masses_by_direction_mₑ": {"at 17° from a": 1.2, "at 18° from the normal to the ac plane": 2.2, "at 3° from the normal to the ab plane": 6.3}, "electron_density_of_states_mass_mₑ": 3.7, "effective_density_of_conduction_states_at_300_K_per_cm3": 1.8e+20, "conduction_bottom_at": "Γ", "distance_to_the_next_conduction_band_eV": 0.84, "hole_mass_mₑ": 2.6, "hole_masses_by_direction_mₑ": {"along a": 0.98, "at 3° from c": 7.9, "normal to the ac plane": "over 50"}, "hole_density_of_states_mass_mₑ": 6.6, "effective_density_of_valence_states_at_300_K_per_cm3": 4.3e+20, "valence_top_at": "zone-boundary point k = (0.5, 0, −0.5)", "distance_to_the_next_valence_band_eV": 1.21}, "ground_state": {"method": "r²SCAN", "program": "dft", "energy_above_hull_meV_per_atom": 60, "magnetic_order": "none"}, "notes_on_the_results": {"notes": ["Holes, whose edge lies at the zone-boundary point k = (0.5, 0, −0.5): 0.98 mₑ along a, 7.86 at 3° from c and 64 normal to the ac plane, with a harmonic mean of 2.58. Their density-of-states mass, with all bands and valleys, is 6.65 mₑ. At the edge's own wavevector, the next band lies 1.30 eV lower. Among the states within 0.1 eV of the edge, that vertical distance falls to about 1.21 eV.", "HSE06 puts the valence top at zone-boundary point k = (0.5, 0.5, −0.5), so the holes' masses may differ from these."]}, "run_times": {"this_property": ["r²SCAN single point with band energies, 5 runs (12 atoms, 60 k-points): from 9 s (bands at 269 k-points) to 22 s (bands at 320 k-points) on 16 vCPUs (Intel Xeon), summing to 65 s.", "r²SCAN single point with band energies (12 atoms, 60 k-points, bands at 1 k-point): 11 s on 4 vCPUs (Intel Xeon).", "BoltzTraP2, band interpolation and Boltzmann transport (12 atoms, 2 bands, 667 irreducible k-points): 9 s on 4 vCPUs (AMD EPYC).", "Together these used 19 vCPU-minutes."]}}